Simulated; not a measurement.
{"formula": "Zr5Sn3C", "space_group": "P6_3/mcm", "property": "electric field gradients and quadrupole couplings", "method": {"name": "r²SCAN", "program": "dft", "known_error": "In our tests on 74 crystals, 83 quadrupole couplings of various elements lay typically 10% from the measured ones, and within 25% four times in five, though small ones can be far off."}, "notes": ["The gradients are for atoms at rest. Vzz is the tensor's principal value of largest size. A coupling is the size of eQVzz/h, for the isotope's tabulated quadrupole moment Q (Stone, IAEA, INDC(NDS)-0833, 2021). A site's number counts its element's sites in the structure's order.", "Spin–orbit coupling is left out, which can move the gradients at and beside Sn. In our tests it moved some heavy elements' by next to nothing, and Bi's in Bi₂Se₃ by over half."], "caution": "Some of these results are doubtful; see the notes after them.", "structure": {"cell": {"a": 8.482, "c": 5.848}, "sites": [["Zr", "4d", "1/3", "2/3", 0], ["Zr", "6g", 0.2191, 0, 0.25], ["Sn", "6g", 0.5959, 0, 0.25], ["C", "2b", 0, 0, 0]], "relaxed_in": "r²SCAN", "starting_structure": "a measured one from the Crystallography Open Database"}, "values": {"sites": {"Zr1": {"Vzz_1e21_V_per_m2": -4.44, "asymmetry": 0.0, "Vzz_axis": "along c (towards a neighbouring Zr)", "isotope": "91Zr", "quadrupole_coupling_size_MHz": 18.9, "highest_NQR_line_MHz": 5.67}, "Zr2": {"Vzz_1e21_V_per_m2": -3.46, "asymmetry": 0.34, "Vzz_axis": "at right angles to c", "isotope": "91Zr", "quadrupole_coupling_size_MHz": 14.7, "highest_NQR_line_MHz": 4.32}, "Sn": {"Vzz_1e21_V_per_m2": -15.3, "asymmetry": 0.78}, "C": {"Vzz_1e21_V_per_m2": -0.77, "asymmetry": 0.0}}}, "ground_state": {"method": "r²SCAN", "program": "dft", "energy_above_hull_meV_per_atom": 0, "magnetic_order": "none"}, "notes_on_the_results": {"notes": ["At Sn and C, a coarser mesh of k-points may change the gradient by up to a quarter, or by 0.04 × 10²¹ V/m² where it is small."]}, "run_times": {"this_property": ["r²SCAN single point with electric field gradients, 2 runs (18 atoms): 9 s (704 k-points) and 10 s (324 k-points) on 16 vCPUs (AMD EPYC)."]}}